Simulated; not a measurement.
{"formula": "Cu2InF6", "space_group": "Pnnm", "property": "electric field gradients and quadrupole couplings", "method": {"name": "r²SCAN+U (U = 3 eV on Cu)", "program": "dft", "known_error": "In our tests on 74 crystals, none a known magnet or with a U, 83 quadrupole couplings lay typically 10% from the measured ones, but small ones can be far off, and in four salts with nearly degenerate d orbitals Fe's Mössbauer splittings were mostly 1.6 to 3 times too large."}, "notes": ["The gradients are for atoms at rest. Vzz is the tensor's principal value of largest size. A coupling is the size of eQVzz/h, for the isotope's tabulated quadrupole moment Q (Stone, IAEA, INDC(NDS)-0833, 2021). A site's number counts its element's sites in the structure's order.", "Spin–orbit coupling is left out, which can move the gradients at and beside In. In our tests it moved some heavy elements' by next to nothing, and Bi's in Bi₂Se₃ by over half.", "The gradients are those of the magnetic state, whose order, uneven filling of the orbitals or slight distortion can give a site a gradient or an asymmetry that the structure's symmetry forbids. Where it makes a site's atoms differ, the largest is given. An NQR line leaves out the hyperfine field of that order, which would split it.", "The remaining notes are on the crystal's structure and ground state.", "In our tests on five chlorides and bromides, the gap in r²SCAN with a U was up to 1.5 eV too narrow. We have tested no fluoride, whose gap may be several eV too narrow.", "r²SCAN+U can choose the wrong magnetic order, or give one to a crystal that really has none."], "caution": "Some of these results are doubtful; see the notes after them.", "structure": {"cell": {"a": 4.756, "b": 5.769, "c": 8.92}, "sites": [["Cu", "4e", 0, 0, 0.1824], ["In", "2c", 0, 0.5, 0], ["F", "4g", 0.1815, 0.1665, 0], ["F", "8h", 0.2496, 0.1454, 0.334]], "relaxed_in": "r²SCAN+U (U = 3 eV on Cu)", "starting_structure": "a calculated one from the Alexandria database"}, "values": {"sites": {"Cu": {"Vzz_1e21_V_per_m2": -9.37, "asymmetry": 0.1, "Vzz_axis": "at 86° to its shortest bond (to F)", "isotope": "63Cu", "quadrupole_coupling_size_MHz": 49.8, "highest_NQR_line_MHz": 25.0}, "In": {"Vzz_1e21_V_per_m2": 6.51, "asymmetry": 0.28, "isotope": "115In", "quadrupole_coupling_size_MHz": 122, "highest_NQR_line_MHz": 20.1}, "F1": {"Vzz_1e21_V_per_m2": -6.75, "asymmetry": 0.13}, "F2": {"Vzz_1e21_V_per_m2": 9.01, "asymmetry": 0.83}}}, "ground_state": {"method": "r²SCAN+U", "program": "dft", "energy_above_hull_meV_per_atom": 95, "magnetic_order": "ferromagnetic"}, "notes_on_the_results": {"notes": ["Among the atoms of Cu, Vzz lies along 2 different directions.", "By Löwdin's projections, Cu's d orbitals hold 9.54 electrons, and dxy + dx²−y² − (dxz + dyz)/2 − dz² is −0.41, with z along the axis of Vzz. These counts move charge from anions to cations, so they compare only between sites with like neighbours, and to about 0.03 electron. A positive imbalance makes Vzz more positive, but uneven p orbitals, which aren't counted, often outweigh it.", "Where the asymmetry is near 1, Vzz's sign and axis say little.", "The remaining notes are on the crystal's structure and ground state.", "The lowest calculated mixture of competing phases rests on the fitted energy of Cu, with which that metal's compounds are usually off by 0.1 eV for each of its atoms, and seldom by over 0.3. Alloys and other metal-rich compounds of Cu are left out in r²SCAN+U, and one of them might lower the mixture.", "The electrons with a U may settle in several states, and this is the lowest that a search found in this cell."]}, "run_times": {"this_property": ["r²SCAN+U single point with electric field gradients (18 atoms, 192 k-points, spin-polarised): 32 s on 16 vCPUs (AMD EPYC).", "r²SCAN+U single point (18 atoms, 192 k-points, spin-polarised): 33 s on 16 vCPUs (AMD EPYC).", "Together these used 17 vCPU-minutes."]}}